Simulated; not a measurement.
{"formula": "Y3IrO7", "space_group": "Cmcm", "property": "Bader charges", "method": {"name": "r²SCAN, with Bader's analysis of the density", "program": "our DFT code", "known_error": "In our tests on over 100 crystals, our DFT code's and VASP's mean charges of an element differed by 0.01 e in the median, and by about 0.3 e at most, in perchlorates, where our DFT code's match a calculation with all the electrons."}, "notes": ["Sites are numbered by element in the order of the structure's list, and are given only where an element's atoms differ by 0.05 e or more.", "A Bader charge is not an oxidation state: in a salt it's usually smaller, and in an alloy it also counts how the atoms share the space.", "Our own script averages the atoms' charges, and gives any maximum of the density on a bond between two like atoms of a non-metal or metalloid to those atoms.", "The values leave out spin–orbit coupling.", "The remaining notes are on the crystal's structure and ground state.", "The magnetic orders were compared without spin–orbit coupling, which is strong on Ir, and can change which is lowest.", "r²SCAN can choose the wrong magnetic order, or give one to a crystal that really has none."], "caution": "The crystal's structure or ground state is in some doubt; see the notes after the results.", "values": {"mean_charges_e": {"Y": 2.25, "Ir": 2.09, "O": -1.27}, "charges_of_unlike_sites_e": {"O1": -1.44, "O2": -1.08, "O3": -1.47, "O4": -1.22}, "mean_basin_volumes_Å3": {"Y": 12.3, "Ir": 11.8, "O": 13.4}}, "structure": {"cell": {"a": 7.414, "b": 10.44, "c": 7.356}, "sites": [["Y", "4a", 0, 0, 0], ["Y", "8g", 0.2339, 0.2663, 0.25], ["Ir", "4b", 0, 0.5, 0], ["O", "4c", 0, 0.1365, 0.25], ["O", "4c", 0, 0.4286, 0.25], ["O", "4c", 0, 0.8685, 0.25], ["O", "16h", 0.1974, 0.3771, 0.5275]], "relaxed_in": "r²SCAN", "starting_structure": "a calculated one from the Alexandria database"}, "ground_state": {"method": "r²SCAN", "program": "our DFT code", "energy_above_hull_meV_per_atom": 0, "magnetic_order": "antiferromagnetic"}, "notes_on_the_results": {"notes": ["The remaining notes are on the crystal's structure and ground state.", "The crystal's relaxation began in space group C222_1 with 22 atoms in the primitive cell, and ended within 0.03 Å of the higher symmetry of space group Cmcm.", "Learned potentials relaxed some other structures of this formula and put them higher, and DFT didn't calculate them, so one may still be lower.", "In its magnetic order, a distortion strains the crystal by up to 0.6% and shifts atoms by up to 0.04 Å, which is averaged out in the structure that is given.", "Without a U, the gap in r²SCAN of a compound with moments on an open d shell can be several times too narrow.", "By the formula's charges, its Ir has four 5d electrons, and in an octahedron spin–orbit coupling usually leaves such an ion with no moment (J = 0). So the real crystal may well have no moments on Ir, and no order of them. In our tests K₂OsBr₆ and Ba₂YIrO₆ kept their moments even with the coupling, though both are really non-magnetic (Warzanowski et al., doi:10.1103/PhysRevB.108.125120, 2023; and Hammerath et al., arXiv:1707.06027, 2017)."]}, "run_times": {"this_property": ["Our DFT code, r²SCAN single point with Bader charges (44 atoms, 75 k-points, spin-polarised): 40 s on 16 vCPUs (AMD EPYC)."]}}